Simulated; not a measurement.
{"formula": "BeSnAsP", "space_group": "Cc", "property": "lattice thermal conductivity", "of": {"temperature_K": 300}, "method": {"name": "the phonons' Boltzmann equation with three-phonon, four-phonon and isotope scattering, and wave-like tunnelling between branches, on forces from r²SCAN", "program": "The DFT code, phono3py 4.13 and FourPhonon 1.3, with our own scripts for the force constants", "known_error": "In our test of r²SCAN near 300 K on 44 crystals that are bonded in three dimensions, it lay typically 13% above single crystals' measured values and 50% above polycrystals', and one in ten was off by a factor of 2."}, "notes": ["As and P are ordered here on sites with like surroundings, over which a real sample may mix them at random. The conductivity is the ordered model's. Scattering by disorder is left out, so the disordered alloy's may be several times lower, above all where it mixes unlike masses.", "The conductivity is a mean over directions, for the perfect lattice as it is at 0 K, whether or not that survives to this temperature.", "The force constants were fitted to the forces in 178 randomly displaced supercells, with Born charges found by perturbation theory with r²SCAN.", "The strongest bonds set the cubic forces' share, which says little of a loosely held atom.", "The carriers' medians are weighted by the heat that each mode carries, and that of the free path needn't be the product of the other two. These medians follow whichever modes still carry the heat, so more scattering can raise them.", "Branches are counted from the lowest at each wavevector.", "The phonons' mesh has 1,458 wavevectors, and a listed mode's share of the heat is that of all its equivalent wavevectors together. The modes nearest Γ also stand for the longer waves that the mesh misses, so their shares, and those of the lowest frequencies, depend on the mesh.", "The grains' walls are taken to scatter every phonon. The values by axis within one grain have the bulk crystal's tunnelling.", "Wavevectors q are in the reciprocal axes of the conventional cell. After ≡ comes the shortest equivalent one.", "The values leave out spin–orbit coupling."], "values": {"conductivity_W_per_m_K": 28, "conductivity_by_axis_W_per_m_K": {"a": 27, "b": 28, "c": 27}, "principal_conductivities_W_per_m_K": [27, 28, 29], "isotopically_pure_conductivity_W_per_m_K": 30, "conductivity_in_100_nm_grains_W_per_m_K": 7.8, "conductivity_by_axis_within_one_100_nm_grain_W_per_m_K": {"a": 8.0, "b": 7.3, "c": 7.9}, "frequency_below_which_heat_is_carried_in_100_nm_grains_cm-1": {"50%": 70, "90%": 187}, "percent_of_heat_by_the_lowest_three_branches_in_100_nm_grains": 64, "lattice_thermal_diffusivity_mm2_per_s": 17, "isochoric_heat_capacity_MJ_per_m3_K": 1.67, "heat_carriers": {"median_free_path_nm": 460, "median_speed_km_per_s": 2.7, "median_lifetime_ps": 140, "percent_of_heat_capacity_that_carries_half_the_heat": 0.77}, "frequency_below_which_heat_is_carried_cm-1": {"50%": 48, "90%": 94}, "percent_of_heat_by_frequency_cm-1": {"0 to 20": 8, "20 to 40": 27, "40 to 60": 33, "60 to 80": 19, "80 to 100": 5, "100 to 120": 3, "120 to 140": 1, "over 140": 5}, "percent_of_heat_by_branch": {"1": 40, "2": 25, "3": 23, "4": 3, "5": 2, "6": 2, "7 to 24": 6}, "modes_that_carry_the_most_heat": [{"branch": 1, "at": "q = (0, 1/9, 0)", "equivalent_wavevectors": 2, "frequency_cm-1": 13, "speed_km_per_s": 2.8, "lifetime_ps": 2500, "percent_of_heat": 3.6}, {"branch": 3, "at": "q = (1/9, 1/9, 0)", "equivalent_wavevectors": 4, "frequency_cm-1": 40, "speed_km_per_s": 5.2, "lifetime_ps": 230, "percent_of_heat": 2.3}, {"branch": 3, "at": "q = (1/9, 0, 0)", "equivalent_wavevectors": 2, "frequency_cm-1": 33, "speed_km_per_s": 5.7, "lifetime_ps": 260, "percent_of_heat": 1.9}, {"branch": 3, "at": "q = (1/9, 1/9, −1/9)", "equivalent_wavevectors": 4, "frequency_cm-1": 40, "speed_km_per_s": 5.0, "lifetime_ps": 190, "percent_of_heat": 1.8}, {"branch": 3, "at": "q = (0, 0, 1/9)", "equivalent_wavevectors": 2, "frequency_cm-1": 34, "speed_km_per_s": 4.9, "lifetime_ps": 320, "percent_of_heat": 1.8}, {"branch": 1, "at": "q = (1/9, 1/9, 0)", "equivalent_wavevectors": 4, "frequency_cm-1": 22, "speed_km_per_s": 3.3, "lifetime_ps": 400, "percent_of_heat": 1.6}, {"branch": 3, "at": "q = (0, 1/9, 1/9)", "equivalent_wavevectors": 4, "frequency_cm-1": 46, "speed_km_per_s": 5.3, "lifetime_ps": 140, "percent_of_heat": 1.5}, {"branch": 1, "at": "q = (1/9, 1/9, −1/9)", "equivalent_wavevectors": 4, "frequency_cm-1": 22, "speed_km_per_s": 3.3, "lifetime_ps": 290, "percent_of_heat": 1.2}], "heat_capacity_weighted_anharmonic_linewidth_percent_of_frequency": 0.4, "cubic_forces_at_classical_thermal_displacements_percent_of_harmonic": 16, "four_phonon_percent_of_heat_carrying_phonons_scattering": 6, "tunnelling_percent_of_conductivity": 0}, "structure": {"cell": {"a": 7.8, "b": 7.793, "c": 6.754, "beta": 125}, "sites": [["Be", "4a", 0, 0.1161, 0], ["Sn", "4a", 0.0118, 0.3711, 0.4994], ["As", "4a", 0.354, 0.152, 0.2493], ["P", "4a", 0.406, 0.4002, 0.7498]], "relaxed_in": "r²SCAN", "starting_structure": "a calculated one from the Open Quantum Materials Database"}, "ground_state": {"method": "r²SCAN", "program": "dft", "energy_above_hull_meV_per_atom": 5, "magnetic_order": "none"}, "notes_on_the_results": {"notes": ["The direction of the lowest principal value lies 21° from c.", "The conductivity would be 7% higher without four-phonon scattering, and unchanged in the relaxation-time approximation.", "Our own correction for the longest sound waves, which phono3py's mesh samples poorly, gives 12% of the conductivity.", "By the fitted force constants, the lowest optical mode at Γ is 93 cm⁻¹, moving the atoms mostly along a, with 66% of its kinetic energy on Sn and 27% on As; and the lowest mode of the waves that double the cell, at the zone-boundary point q = (1, 0, 0) ≡ (0, 1, 0), is 66 cm⁻¹, moving the atoms mostly along c, with 61% of its kinetic energy on Sn and 36% on As.", "A separate calculation of its harmonic spectrum, by frozen waves, found no imaginary mode at its own wavevectors.", "The remaining notes are on the crystal's structure and ground state.", "At its size, the gap in r²SCAN is typically 20 to 40% too narrow, by our tests, and can be under half the real one."]}, "run_times": {"this_property": ["Drawing of randomly displaced supercells: 2 s on 4 vCPUs (AMD EPYC).", "r²SCAN single point, 70 runs: from 7 s (40 atoms, 12 k-points) to 18 s (32 atoms, 18 k-points) on 16 vCPUs (AMD EPYC), summing to 13 min.", "r²SCAN single point, 112 runs: from 12 s (24 atoms, 9 k-points) to 37 s (40 atoms, 2×2×2 k-mesh) on 4 vCPUs (AMD EPYC), summing to 40 min.", "r²SCAN DFPT permittivity and Born charges with their ground state (8 atoms, 128 k-points, 432-point k-mesh for the density and further k-points of its own for the field's response): 83 s on 16 vCPUs (AMD EPYC).", "phono3py and FourPhonon, phonon Boltzmann transport with three-phonon scattering and randomly sampled four-phonon processes, after a fit of force constants to given forces (8 atoms, 1,458 three-phonon q-points): 4.6 min on 16 vCPUs (Intel Xeon).", "Together these used 7.7 vCPU-hours."]}}